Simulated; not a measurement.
{"formula": "RhCu5Au2", "space_group": "I4/mmm", "property": "plasma frequency and Fermi velocity", "method": {"name": "r²SCAN", "program": "The DFT code and BoltzTraP2 26.3.1", "known_error": "In our tests on 28 metals, its plasma frequencies missed the measured ones by 13% in the median and were mostly too high, most of all in the magnets Fe and FeSn, at 1.7 and 2.6 times the measured."}, "notes": ["BoltzTraP2 interpolated the bands from 1183 irreducible k-points. The sums over the Fermi surface are at 300 K, without spin–orbit coupling. The plasma frequency is Drude's, unscreened. All electrons are taken to have one mean free path λ, which isn't calculated. Correlations that make electrons heavier are left out."], "structure": {"cell": {"a": 3.934, "c": 13.791}, "sites": [["Rh", "2a", 0, 0, 0], ["Cu", "2b", 0, 0, 0.5], ["Cu", "8g", 0, 0.5, 0.1162], ["Au", "4e", 0, 0, 0.2487]], "relaxed_in": "r²SCAN", "starting_structure": "a calculated one from the Alexandria database"}, "values": {"plasma_frequency_eV": 4.19, "rms_fermi_velocity_1e5_m_per_s": 6.09, "resistivity_times_mean_free_path_1e-16_ohm_m2": 19.2, "lowest_plasma_frequency_eV": 4.05, "highest_plasma_frequency_eV": 4.27, "resistivity_times_mean_free_path_along_best_axis_1e-16_ohm_m2": 18.6, "resistivity_times_mean_free_path_along_worst_axis_1e-16_ohm_m2": 20.4}, "ground_state": {"method": "r²SCAN", "program": "dft", "energy_above_hull_meV_per_atom": 30, "magnetic_order": "none"}, "notes_on_the_results": {"notes": ["The plasma frequency is 4.27 eV in the ab plane and 4.05 along c, with a root mean square of 4.19. On their own k-mesh, these sums have 0.24 states per eV and atom at the Fermi level.", "The resistivity times λ is 18.6 × 10⁻¹⁶ Ω m² in the ab plane and 20.4 along c, with a harmonic mean of 19.2."]}, "run_times": {"this_property": ["r²SCAN single point with band energies, 2 runs (8 atoms, 400 k-points): 19 s (bands at 87 k-points) and 28 s (bands at 180 k-points) on 4 vCPUs (AMD EPYC).", "r²SCAN single point with band energies, 6 runs (8 atoms, 400 k-points): from 8 s (bands at 320 k-points) to 16 s (bands at 525 k-points) on 16 vCPUs (AMD EPYC), summing to 77 s.", "BoltzTraP2, band interpolation and Boltzmann transport, 4 runs (8 atoms): from 15 s (6 bands, 87 irreducible k-points) to 25 s (6 bands, 1,183 irreducible k-points) on 4 vCPUs (AMD EPYC), summing to 72 s.", "Together these used 28 vCPU-minutes."]}}